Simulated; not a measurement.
{"material": "TiN(001) on Al-ended Ti₂AlN(0001) (211 MAX structure)", "family": "metal films on conducting carbides and nitrides", "design": {"metal": "TiN(001)", "substrate": "Ti2AlN(0001):Al"}, "interface": "TiN(001) on Al-ended Ti₂AlN(0001) (211 MAX structure)", "metal_structure": "rock salt", "model": "A clean film on a clean face, at 0 K. It is strained to a common cell with at least six of its atoms to a layer, and never to a smaller one or a multiple of that, even where the two lattices match, so it usually meets the face at many different sites. The work of adhesion is the work to part them, or twice the metal's surface energy if that is less. The contact angle follows from it by the Young–Dupré equation.", "method": "r²SCAN+rVV10 with PAW at 450 eV, in the DFT code. The learned potential PET-MAD searched for the face's reconstruction and the film's placing, and DFT relaxed the lowest that it found, with the ceramic's lower half held and the film's outer layers rigid. There is no dipole correction. Each material's crystal and surface energy, and an insulator's band edges, were calculated once beforehand, and aren't among this design's timed runs.", "check_against_measurements": {"summary": "The work of adhesion was compared with published wetting, mostly read at second hand (Samsonov 1980, Xiao 1996, Nicholas 1998, Frage 2002, and others). Nearly all is of liquid drops, whose works were divided by 0.78, the median ratio of the liquids' measured tensions to the calculated surface energies. Only six pairs on these crystals were scored, too few for a verdict. Changes between Ag, Cu, Co and Ni on TiN were 0.89 J/m² off, against 1.68 for predicting none. The one change of substrate was 2.7 J/m² off, against a single doubtful angle for Co on ZrN, so the least change is supported only for a change of metal. On TiN and TiC, Ag, Cu, Co and Sn came out 0.5 to 1.2 J/m² too high. Pairs that reacted in the laboratory or were disputed were left out, though some are allowed here, such as Co on TiC. The angle was not scored, and the height is unchecked. Those six are all on the rock salt structure. Two that were found later, Cu on Mo₂C and Ag on Ti₂SnC, were missed by 0.1 and 0.2 J/m². The second was calculated to wet fully, so its value is just twice silver's surface energy. The other structures are unchecked, as are films of Sb, Bi and compounds.", "properties": {"work of adhesion": {"bar": "missed, with an error in a change of 1.30 J/m² where at most 0.45 was allowed, on 4 independent changes where 8 were needed", "least_change_taken_as_resolved": "1.5 J/m²"}}}, "warnings": ["This face's ending names its highest atoms, or an ionic crystal's highest cation, which needn't make up its whole outer plane.", "The film is perfectly ordered, and none of its elements is let gather at a face. Its contact angle is only formal."], "work_of_adhesion_J_per_m2": 1.54, "work_to_part_J_per_m2": 1.54, "work_to_part_before_sides_relax_J_per_m2": 2.0, "work_to_part_by_PET_MAD_J_per_m2": 0.83, "given_back_as_sides_relax_J_per_m2": {"film": 0.24, "ceramic": 0.21}, "contact_angle_degrees": 98, "metal_surface_energy_J_per_m2": 1.78, "ceramic_surface_energy_mean_of_both_faces_J_per_m2": 2.55, "first_layer_above_highest_ceramic_atom_angstrom": 2.21, "first_layer_to_nearest_ceramic_atom": {"N–Al": {"least_angstrom": 2.04, "mean_angstrom": 2.58, "film_atoms": 10, "film_atoms_near_the_least": 4, "near_means_within_angstrom": 0.35}, "N–Ti": {"least_angstrom": 4.62, "mean_angstrom": 4.8, "film_atoms": 10, "film_atoms_near_the_least": 10, "near_means_within_angstrom": 0.35}, "N–N": {"least_angstrom": 5.73, "mean_angstrom": 5.94, "film_atoms": 10, "film_atoms_near_the_least": 9, "near_means_within_angstrom": 0.35}, "Ti–Al": {"least_angstrom": 2.74, "mean_angstrom": 2.82, "film_atoms": 10, "film_atoms_near_the_least": 10, "near_means_within_angstrom": 0.35}, "Ti–Ti": {"least_angstrom": 4.59, "mean_angstrom": 4.85, "film_atoms": 10, "film_atoms_near_the_least": 6, "near_means_within_angstrom": 0.35}, "Ti–N": {"least_angstrom": 5.89, "mean_angstrom": 6.0, "film_atoms": 10, "film_atoms_near_the_least": 10, "near_means_within_angstrom": 0.35}}, "in_the_top_angstrom_of_a_cell_of_the_bare_face": "1 Al", "area_angstrom2": 91.7, "film_principal_strains": [0.0685, -0.0383], "angle_as_laid_between_film_shortest_in_plane_bond_and_face_shortest_repeat_degrees": 0.0, "k_mesh": [3, 3, 1], "crystals": ["Ti₂AlN is indexed in P63/mmc, with a = 2.971 Å, c = 13.601 Å, as DFT relaxed it. It started from the Materials Project's entry mp-4978, which PET-MAD relaxed first."], "structure_relaxed_by_PET_MAD": {"cell_angstrom": [[-4.456, 7.719, 0.0], [-10.398, -2.573, 0.0], [0.0, 0.0, 31.183]], "elements": ["Al", "Al", "Al", "Al", "Al", "Al", "Al", "Al", "Al", "Al", "Al", "Al", "Ti", "Ti", "Ti", "Ti", "Ti", "Ti", "Ti", "Ti", "Ti", "Ti", "Ti", "Ti", "N", "N", "N", "N", "N", "N", "N", "N", "N", "N", "N", "N", "Ti", "Ti", "Ti", "Ti", "Ti", "Ti", "Ti", "Ti", "Ti", "Ti", "Ti", "Ti", "Al", "Al", "Al", "Al", "Al", "Al", "Al", "Al", "Al", "Al", "Al", "Al", "Ti", "Ti", "Ti", "Ti", "Ti", "Ti", "Ti", "Ti", "Ti", "Ti", "Ti", "Ti", "N", "N", "N", "N", "N", "N", "N", "N", "N", "N", "N", "N", "Ti", "Ti", "Ti", "Ti", "Ti", "Ti", "Ti", "Ti", "Ti", "Ti", "Ti", "Ti", "Ti", "Ti", "Ti", "Ti", "Ti", "Ti", "Ti", "Ti", "Ti", "Ti", "N", "N", "N", "N", "N", "N", "N", "N", "N", "N", "Ti", "Ti", "Ti", "Ti", "Ti", "Ti", "Ti", "Ti", "Ti", "Ti", "N", "N", "N", "N", "N", "N", "N", "N", "N", "N", "Ti", "Ti", "Ti", "Ti", "Ti", "Ti", "Ti", "Ti", "Ti", "Ti", "N", "N", "N", "N", "N", "N", "N", "N", "N", "N", "Ti", "Ti", "Ti", "Ti", "Ti", "Ti", "Ti", "Ti", "Ti", "Ti", "N", "N", "N", "N", "N", "N", "N", "N", "N", "N"], "positions_angstrom": [[-11.88, 3.402, 16.786], [-10.331, 0.803, 16.81], [-8.935, 3.43, 16.698], [-8.962, -1.608, 16.79], [-7.347, 0.985, 17.196], [-6.189, 3.749, 17.19], [-10.516, 5.946, 16.754], [-4.315, 0.428, 17.188], [-3.243, 3.144, 17.176], [-7.349, 6.025, 16.574], [-1.406, 0.794, 16.699], [-4.435, 6.128, 16.786], [-10.389, 4.284, 14.569], [-8.91, 1.703, 14.589], [-7.408, 4.279, 14.562], [-7.444, -0.835, 14.602], [-5.944, 1.726, 14.726], [-4.468, 4.278, 14.669], [-4.465, -0.857, 14.596], [-3.004, 1.695, 14.643], [-11.9, 1.688, 14.643], [-5.914, 6.867, 14.513], [-10.406, -0.855, 14.545], [-13.35, 4.293, 14.591], [-11.88, 5.157, 13.42], [-10.406, 2.556, 13.439], [-8.906, 5.147, 13.413], [-8.917, 0.001, 13.403], [-7.417, 2.56, 13.442], [-5.927, 5.137, 13.41], [-5.948, 0.016, 13.458], [-4.471, 2.569, 13.486], [-13.375, 2.565, 13.462], [-2.977, 0.001, 13.414], [-11.908, -0.01, 13.44], [-10.384, -2.57, 13.384], [-11.886, 3.416, 12.27], [-10.414, 0.86, 12.262], [-8.911, 3.418, 12.259], [-8.905, -1.716, 12.249], [-7.417, 0.861, 12.28], [-5.93, 3.411, 12.288], [-10.4, 6.012, 12.264], [-4.472, 0.869, 12.293], [-2.986, 3.424, 12.298], [-7.429, 6.0, 12.248], [-1.501, 0.865, 12.249], [-4.442, 5.984, 12.258], [-10.398, 4.288, 10.035], [-8.913, 1.715, 10.035], [-7.427, 4.288, 10.035], [-7.427, -0.858, 10.035], [-5.942, 1.715, 10.035], [-4.456, 4.288, 10.035], [-4.456, -0.858, 10.035], [-2.971, 1.715, 10.035], [-11.884, 1.715, 10.035], [-5.942, 6.861, 10.035], [-10.398, -0.858, 10.035], [-13.369, 4.288, 10.035], [-11.886, 3.432, 7.791], [-10.4, 0.859, 7.791], [-8.915, 3.432, 7.791], [-8.915, -1.714, 7.791], [-7.429, 0.859, 7.791], [-5.944, 3.432, 7.791], [-10.4, 6.005, 7.791], [-4.458, 0.859, 7.791], [-2.973, 3.432, 7.791], [-7.429, 6.005, 7.791], [-1.487, 0.859, 7.791], [-4.458, 6.005, 7.791], [-11.886, 5.148, 6.629], [-10.4, 2.575, 6.629], [-8.915, 5.148, 6.629], [-8.915, 0.002, 6.629], [-7.43, 2.575, 6.629], [-5.944, 5.148, 6.629], [-5.944, 0.002, 6.629], [-4.459, 2.575, 6.629], [-2.973, 5.148, 6.629], [-2.973, 0.002, 6.629], [-1.488, 2.575, 6.629], [-0.002, 0.002, 6.629], [-10.4, 4.29, 5.5], [-8.915, 1.717, 5.5], [-7.429, 4.29, 5.5], [-7.429, -0.856, 5.5], [-5.944, 1.717, 5.5], [-4.458, 4.29, 5.5], [-4.458, -0.856, 5.5], [-2.973, 1.717, 5.5], [-11.886, 1.717, 5.5], [-5.944, 6.863, 5.5], [-10.4, -0.856, 5.5], [-13.371, 4.29, 5.5], [-15.638, 11.891, 19.373], [-13.503, 7.885, 19.365], [-14.211, 5.089, 19.349], [-16.361, 9.094, 19.353], [-17.149, 6.209, 19.363], [-17.893, 3.334, 19.396], [-19.353, 10.031, 19.341], [-20.154, 7.2, 19.307], [-10.514, 6.95, 19.375], [-12.726, 10.772, 19.387], [-14.548, 9.92, 19.435], [-12.347, 6.013, 19.424], [-17.51, 10.942, 19.41], [-15.332, 7.068, 19.441], [-16.068, 4.245, 19.448], [-21.226, 9.111, 19.256], [-18.239, 8.142, 19.207], [-19.036, 5.302, 19.252], [-9.334, 5.017, 19.427], [-11.64, 8.834, 19.237], [-9.359, 5.022, 21.479], [-11.59, 8.866, 21.418], [-12.344, 6.052, 21.476], [-14.555, 9.898, 21.484], [-15.321, 7.079, 21.479], [-16.042, 4.228, 21.476], [-17.527, 10.919, 21.468], [-18.284, 8.114, 21.405], [-19.042, 5.318, 21.424], [-21.221, 9.092, 21.428], [-15.67, 11.835, 21.46], [-13.45, 7.965, 21.452], [-14.194, 5.136, 21.454], [-16.421, 9.005, 21.442], [-17.175, 6.177, 21.449], [-17.901, 3.341, 21.455], [-19.388, 10.025, 21.442], [-20.134, 7.2, 21.415], [-10.477, 6.948, 21.451], [-12.693, 10.797, 21.454], [-15.676, 11.83, 23.57], [-13.447, 7.971, 23.57], [-14.19, 5.141, 23.57], [-16.418, 9.0, 23.57], [-17.161, 6.17, 23.57], [-17.904, 3.34, 23.57], [-19.389, 10.029, 23.57], [-20.132, 7.199, 23.57], [-10.476, 6.942, 23.57], [-12.704, 10.801, 23.57], [-14.561, 9.9, 23.57], [-12.333, 6.041, 23.57], [-17.532, 10.93, 23.57], [-15.304, 7.07, 23.57], [-16.047, 4.24, 23.57], [-21.246, 9.129, 23.57], [-18.275, 8.1, 23.57], [-19.018, 5.269, 23.57], [-9.362, 5.012, 23.57], [-11.59, 8.871, 23.57], [-9.362, 5.012, 25.683], [-11.59, 8.871, 25.683], [-12.333, 6.041, 25.683], [-14.561, 9.9, 25.683], [-15.304, 7.07, 25.683], [-16.047, 4.24, 25.683], [-17.532, 10.93, 25.683], [-18.275, 8.099, 25.683], [-19.018, 5.269, 25.683], [-21.246, 9.129, 25.683], [-15.676, 11.83, 25.683], [-13.447, 7.971, 25.683], [-14.19, 5.141, 25.683], [-16.418, 9.0, 25.683], [-17.161, 6.17, 25.683], [-17.904, 3.34, 25.683], [-19.389, 10.029, 25.683], [-20.132, 7.199, 25.683], [-10.476, 6.942, 25.683], [-12.704, 10.801, 25.683]]}, "structure_relaxed_by_DFT": {"cell_angstrom": [[-4.456, 7.719, 0.0], [-10.398, -2.573, 0.0], [0.0, 0.0, 31.183]], "elements": ["Al", "Al", "Al", "Al", "Al", "Al", "Al", "Al", "Al", "Al", "Al", "Al", "Ti", "Ti", "Ti", "Ti", "Ti", "Ti", "Ti", "Ti", "Ti", "Ti", "Ti", "Ti", "N", "N", "N", "N", "N", "N", "N", "N", "N", "N", "N", "N", "Ti", "Ti", "Ti", "Ti", "Ti", "Ti", "Ti", "Ti", "Ti", "Ti", "Ti", "Ti", "Al", "Al", "Al", "Al", "Al", "Al", "Al", "Al", "Al", "Al", "Al", "Al", "Ti", "Ti", "Ti", "Ti", "Ti", "Ti", "Ti", "Ti", "Ti", "Ti", "Ti", "Ti", "N", "N", "N", "N", "N", "N", "N", "N", "N", "N", "N", "N", "Ti", "Ti", "Ti", "Ti", "Ti", "Ti", "Ti", "Ti", "Ti", "Ti", "Ti", "Ti", "Ti", "Ti", "Ti", "Ti", "Ti", "Ti", "Ti", "Ti", "Ti", "Ti", "N", "N", "N", "N", "N", "N", "N", "N", "N", "N", "Ti", "Ti", "Ti", "Ti", "Ti", "Ti", "Ti", "Ti", "Ti", "Ti", "N", "N", "N", "N", "N", "N", "N", "N", "N", "N", "Ti", "Ti", "Ti", "Ti", "Ti", "Ti", "Ti", "Ti", "Ti", "Ti", "N", "N", "N", "N", "N", "N", "N", "N", "N", "N", "Ti", "Ti", "Ti", "Ti", "Ti", "Ti", "Ti", "Ti", "Ti", "Ti", "N", "N", "N", "N", "N", "N", "N", "N", "N", "N"], "positions_angstrom": [[-11.902, 3.413, 16.756], [-10.333, 0.783, 16.796], [-8.947, 3.434, 16.691], [-8.926, -1.582, 16.784], [-7.39, 0.934, 17.07], [-6.192, 3.708, 17.081], [-10.488, 5.909, 16.741], [-4.363, 0.453, 17.092], [-3.249, 3.14, 17.077], [-7.317, 6.059, 16.618], [-1.367, 0.824, 16.709], [-4.449, 6.18, 16.766], [-10.379, 4.287, 14.548], [-8.903, 1.704, 14.593], [-7.407, 4.282, 14.567], [-7.426, -0.842, 14.598], [-5.927, 1.732, 14.743], [-4.447, 4.295, 14.675], [-4.455, -0.863, 14.592], [-2.978, 1.7, 14.635], [-11.886, 1.702, 14.642], [-5.913, 6.867, 14.527], [-10.399, -0.855, 14.547], [-13.343, 4.303, 14.582], [-11.87, 5.161, 13.415], [-10.398, 2.556, 13.434], [-8.893, 5.15, 13.412], [-8.905, 0.003, 13.412], [-7.405, 2.56, 13.452], [-5.919, 5.138, 13.423], [-5.936, 0.022, 13.459], [-4.457, 2.576, 13.487], [-13.365, 2.568, 13.458], [-2.97, 0.005, 13.423], [-11.898, -0.002, 13.439], [-10.377, -2.568, 13.39], [-11.878, 3.425, 12.264], [-10.401, 0.862, 12.26], [-8.902, 3.422, 12.257], [-8.898, -1.709, 12.243], [-7.41, 0.866, 12.278], [-5.922, 3.418, 12.292], [-10.39, 6.016, 12.257], [-4.462, 0.874, 12.293], [-2.973, 3.434, 12.293], [-7.421, 6.003, 12.251], [-1.49, 0.867, 12.25], [-4.438, 5.992, 12.259], [-10.398, 4.288, 10.035], [-8.913, 1.715, 10.035], [-7.427, 4.288, 10.035], [-7.427, -0.858, 10.035], [-5.942, 1.715, 10.035], [-4.456, 4.288, 10.035], [-4.456, -0.858, 10.035], [-2.971, 1.715, 10.035], [-11.884, 1.715, 10.035], [-5.942, 6.861, 10.035], [-10.398, -0.858, 10.035], [-13.369, 4.288, 10.035], [-11.886, 3.432, 7.791], [-10.4, 0.859, 7.791], [-8.915, 3.432, 7.791], [-8.915, -1.714, 7.791], [-7.429, 0.859, 7.791], [-5.944, 3.432, 7.791], [-10.4, 6.005, 7.791], [-4.458, 0.859, 7.791], [-2.973, 3.432, 7.791], [-7.429, 6.005, 7.791], [-1.487, 0.859, 7.791], [-4.458, 6.005, 7.791], [-11.886, 5.148, 6.629], [-10.4, 2.575, 6.629], [-8.915, 5.148, 6.629], [-8.915, 0.002, 6.629], [-7.43, 2.575, 6.629], [-5.944, 5.148, 6.629], [-5.944, 0.002, 6.629], [-4.459, 2.575, 6.629], [-2.973, 5.148, 6.629], [-2.973, 0.002, 6.629], [-1.488, 2.575, 6.629], [-0.002, 0.002, 6.629], [-10.4, 4.29, 5.5], [-8.915, 1.717, 5.5], [-7.429, 4.29, 5.5], [-7.429, -0.856, 5.5], [-5.944, 1.717, 5.5], [-4.458, 4.29, 5.5], [-4.458, -0.856, 5.5], [-2.973, 1.717, 5.5], [-11.886, 1.717, 5.5], [-5.944, 6.863, 5.5], [-10.4, -0.856, 5.5], [-13.371, 4.29, 5.5], [-15.686, 11.902, 19.328], [-13.488, 7.878, 19.32], [-14.209, 5.098, 19.304], [-16.377, 9.083, 19.3], [-17.115, 6.1, 19.332], [-17.911, 3.324, 19.35], [-19.411, 10.113, 19.312], [-20.193, 7.193, 19.286], [-10.484, 6.872, 19.352], [-12.792, 10.85, 19.355], [-14.564, 9.916, 19.347], [-12.348, 6.019, 19.346], [-17.54, 10.938, 19.33], [-15.336, 7.068, 19.354], [-16.093, 4.248, 19.378], [-21.248, 9.105, 19.18], [-18.271, 8.135, 19.107], [-19.056, 5.299, 19.183], [-9.347, 5.012, 19.352], [-11.64, 8.838, 19.145], [-9.376, 5.024, 21.417], [-11.603, 8.861, 21.348], [-12.366, 6.057, 21.404], [-14.565, 9.886, 21.397], [-15.336, 7.088, 21.387], [-16.058, 4.228, 21.404], [-17.529, 10.916, 21.389], [-18.293, 8.112, 21.32], [-19.053, 5.321, 21.358], [-21.237, 9.081, 21.359], [-15.69, 11.833, 21.388], [-13.466, 7.969, 21.381], [-14.209, 5.139, 21.384], [-16.435, 9.003, 21.363], [-17.175, 6.172, 21.378], [-17.915, 3.342, 21.392], [-19.404, 10.032, 21.371], [-20.143, 7.203, 21.352], [-10.487, 6.94, 21.389], [-12.716, 10.8, 21.39], [-15.688, 11.831, 23.498], [-13.46, 7.972, 23.498], [-14.203, 5.142, 23.498], [-16.431, 9.001, 23.498], [-17.174, 6.171, 23.498], [-17.917, 3.341, 23.498], [-19.402, 10.03, 23.498], [-20.145, 7.2, 23.498], [-10.489, 6.943, 23.498], [-12.717, 10.802, 23.498], [-14.574, 9.902, 23.498], [-12.346, 6.042, 23.498], [-17.545, 10.931, 23.498], [-15.317, 7.072, 23.498], [-16.06, 4.241, 23.498], [-21.259, 9.13, 23.498], [-18.288, 8.101, 23.498], [-19.031, 5.271, 23.498], [-9.375, 5.013, 23.498], [-11.603, 8.873, 23.498], [-9.375, 5.013, 25.611], [-11.603, 8.873, 25.611], [-12.346, 6.042, 25.611], [-14.574, 9.902, 25.611], [-15.317, 7.072, 25.611], [-16.06, 4.241, 25.611], [-17.545, 10.931, 25.611], [-18.288, 8.101, 25.611], [-19.031, 5.27, 25.611], [-21.259, 9.13, 25.611], [-15.688, 11.831, 25.611], [-13.46, 7.972, 25.611], [-14.203, 5.142, 25.611], [-16.431, 9.001, 25.611], [-17.174, 6.171, 25.611], [-17.917, 3.341, 25.611], [-19.402, 10.03, 25.611], [-20.145, 7.2, 25.611], [-10.489, 6.943, 25.611], [-12.717, 10.802, 25.611]]}, "notes_on_the_results": {"warnings": ["The ceramic's top, from which the height is taken, is at its highest Al, and 0.26 Å above the bare face's. Of the atoms in its outer 1 Å, 4 of 12 Al have risen by 0.25 to 0.27 Å and 3 of 12 Al have sunk by 0.12 to 0.21 Å. The rest have kept their heights within 0.1 Å."]}, "run_times": ["search of a film's placings with PET-MAD (176 atoms): 77 s on 16 vCPUs (Intel Xeon).", "r²SCAN+rVV10 relaxation of a slab, 5 runs (80 to 176 atoms): 74 to 887 s each on 16 vCPUs (AMD EPYC, Intel Xeon)."]}